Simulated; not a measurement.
{"formula": "CuAl3P2Se2", "space_group": "P-4m2", "property": "relaxed structure and formation energy", "method": {"name": "r²SCAN", "program": "dft", "known_error": "On compounds other than oxides and halides in our tests, it missed measured formation enthalpies by 0.06 eV per atom and volumes by 1.6% on average. Its competing phases and elements may have used any of our builds. Put on one zero, their energies agreed within 0.13 meV per atom in nine of ten, but about one magnetic run in fifty ended in another state."}, "notes": ["A learned potential took the relaxation's first steps, and DFT finished it. No distortion of lower symmetry was looked for, except any that an order of spins or orbitals brings, so the crystal may be unstable against one.", "The hull is built from a list of measured and predicted phases of these elements, in the same method. Most of those were relaxed by a learned potential and then loosely by DFT, which in a few left the potential's cell as it was.", "In our tests the cohesive energies of 22 transition metals missed by 0.4 eV per atom on average, and a compound carries its elements' errors in proportion.", "A label such as Al1 counts that element's sites, in the structure's order.", "The formation energy is relative to fcc Cu, fcc Al, black P (measured enthalpies usually start from red P or else from white P, which lies higher) and trigonal Se.", "Our list of phases has no other structure of this formula, so none was compared.", "r²SCAN puts Cu's and Ag's filled d levels too high, so such a compound's gap is typically 0.6 to 1.1 eV too narrow, and can close."], "values": {"formation_energy_eV_per_atom": -0.743, "energy_above_hull_meV_per_atom": 6, "cohesive_energy_eV_per_atom": 4.06, "band_gap_eV": 1.2, "gap_is_direct": false, "least_direct_gap_eV": 1.21, "density_g_per_cm3": 3.59, "volume_Å3_per_atom": 21.06, "magnetic_order": "none", "dimensions_of_bonding": 3, "is_polar": false, "nearest_neighbours_Å": {"Al–P": 2.37, "Cu–Se": 2.4}, "neighbours": {"Cu": "4 Se at 2.40 Å [CuSe₄ tetrahedron]", "Al1": "4 P at 2.38 Å [AlP₄ tetrahedron]", "Al2": "2 P at 2.37 Å and 2 Se at 2.42 Å [AlP₂Se₂ tetrahedron]", "P": "4 Al (2 at 2.37 and 2 at 2.38 Å)", "Se": "2 Cu at 2.40 Å and 2 Al at 2.42 Å"}, "shortest_distances_of_other_pairs_Å": {"Al–Al": 3.87, "Cu–Cu": 3.89, "Cu–Al": 3.96}, "lowest_mixture_of_other_formulas": [{"formula": "AlP", "space_group": "F-43m", "share_of_atoms": 0.5, "formation_energy_eV_per_atom": -0.746, "structure_is_from": "the Materials Project"}, {"formula": "CuAlSe2", "space_group": "I-42d", "share_of_atoms": 0.5, "formation_energy_eV_per_atom": -0.753, "structure_is_from": "the Materials Project"}], "energy_above_that_mixture_meV_per_atom": 6}, "structure": {"cell": {"a": 3.891, "c": 11.126}, "sites": [["Cu", "1a", 0, 0, 0], ["Al", "1d", 0, 0, 0.5], ["Al", "2f", 0.5, 0.5, 0.2558], ["P", "2g", 0, 0.5, 0.3773], ["Se", "2g", 0, 0.5, 0.8731]], "relaxed_in": "r²SCAN", "before_relaxation": {"source": "a calculated one, made by putting other elements into a structure from the Materials Project or the Crystallography Open Database and relaxing it with the learned potential PET-OMat", "space_group": "P-4m2", "cell": {"a": 3.914, "c": 11.209}, "sites": [["Cu", "1a", 0, 0, 0], ["Al", "1d", 0, 0, 0.5], ["Al", "2f", 0.5, 0.5, 0.2568], ["P", "2g", 0, 0.5, 0.3775], ["Se", "2g", 0, 0.5, 0.8733]]}}, "notes_on_the_results": {"notes": ["Through its 4 Se, Cu shares corners with 4 Cu (Cu–Se–Cu 108°) and 8 Al. Through its 4 P, Al1 shares corners with 12 Al (Al–P–Al 109 to 110°). Through its 2 P and 2 Se, Al2 shares corners with 4 Cu and 8 Al (Al–P/Se–Al 107 to 110°).", "No moments survive from a start with parallel spins.", "The band gap is indirect, from Γ to Z. At their nearest, the two edges' k-points lie 0.28 Å⁻¹ apart. The least direct gap lies at Γ."]}, "run_times": {"relaxation_and_ground_state": ["r²SCAN single point, 2 runs (8 atoms): 7 s (50 k-points, spin-polarised) and 7 s (256 k-points) on 4 vCPUs.", "r²SCAN relaxation (8 atoms, 50 k-points, 4 steps): 6 s on 4 vCPUs (Intel Xeon 6975P-C).", "r²SCAN single point with band energies, 2 runs (8 atoms, 50 k-points): 6 s (bands at 28 k-points) and 8 s (bands at 61 k-points) on 4 vCPUs (Intel Xeon 6975P-C).", "Together these used 2.3 vCPU-minutes."]}}